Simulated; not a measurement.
{"formula": "SrCaO2", "space_group": "I4_1/amd", "property": "point defect", "of": {"defect": "Cl on O's site"}, "method": {"name": "r²SCAN supercell at one k-point, searched from several starting structures in PBEsol, corrected for its size, and set against HSE06's band edges", "program": "VASP 6.6.1, with our DFT code for the band edges and the permittivity, and pydefect 0.10.1 for the correction"}, "notes": ["Charges from +1 to −1 were calculated, in a supercell of 64 atoms whose images lie 10.0 Å apart. There, at one mean-value k-point, away from Γ, VASP relaxed ten defect structures with PBEsol, and then, with r²SCAN, the best at each charge that the defect held. A relaxation stops, often at its first step in the second functional, once it is predicted to gain under 4 meV more in the first or 8 meV in the second, and that gain is counted. One that runs out of steps may have up to 50 meV left. The size correction (after Kumagai and Oba) uses a static permittivity of 16 to 22 by axis.", "The remaining notes are on the crystal's structure and ground state.", "The gap in r²SCAN is typically 20 to 30% too narrow, by our tests."], "caution": "Some of these results are doubtful; see the notes after them.", "structure": {"origin_choice": 2, "cell": {"a": 5, "c": 9.926}, "sites": [["Sr", "4a", 0, 0.75, 0.125], ["Ca", "4b", 0, 0.25, 0.375], ["O", "8e", 0, 0.25, 0.1351]], "relaxed_in": "r²SCAN", "starting_structure": "a calculated one from the Alexandria database"}, "values": {"host_band_gap_eV": 5.02, "stable_charges": [1, 0], "further_charges_may_be_stable": true, "transition_levels": [{"charges": "+1/0", "above_valence_band_eV": 5.0, "below_conduction_band_eV": 0.02, "kind": "shallow donor"}], "formation_energy_with_fermi_level_at_valence_band_top_eV": {"+1": -2.26, "0": 2.74}, "formation_energy_with_fermi_level_in_mid_gap_eV": 0.25, "growth_for_these_energies": {"favours_the_defect": "most", "chemical_potentials_from_elements_at_0_K_eV": {"Cl": -4.38, "O": -5.95}, "in_equilibrium_with": ["the phases into which the crystal would decompose, in its place", "elemental Sr", "solid SrO from the Materials Project", "solid Sr₄OCl₆ from the Materials Project"]}}, "ground_state": {"method": "r²SCAN", "program": "our DFT code", "energy_above_hull_meV_per_atom": 35, "magnetic_order": "none"}, "notes_on_the_results": {"notes": ["Aligned by the mean electrostatic potential, HSE06's valence-band top lies 0.73 eV below r²SCAN's, and its conduction-band bottom 0.35 eV above r²SCAN's, whose gap is 3.94 eV with the supercell's settings. Unless it is said below, a deep level stays put while those edges move, so its depth changes by that edge's shift.", "The level (+1/0) is shallow: no deeper state of its electron was found by a search that began in PBEsol, and a hydrogen-like model with a calculated band mass of 0.54 free-electron masses binds it by roughly 0.019 eV.", "At a charge of +1, it has 3 Ca at 2.63 to 2.70 Å and 3 Sr at 2.70 to 2.79 Å, where O had 3 Ca at 2.38 to 2.50 Å and 3 Sr at 2.50 to 2.58 Å.", "These energies put the crystal 35 meV per atom above its competing phases of other formulas, so it is taken as level with them, which narrows the chemical potentials' range or fixes them.", "At a charge of −1 the extra electrons spread widely from each of the search's usual starting structures that settled in PBEsol, whose conduction band lies too low. So four distorted starting structures were relaxed again at a k-point where that band lies 0.76 eV higher. None gave a settled structure with those electrons localised in the gap. A DX centre isn't ruled out.", "Cl₂ and O₂ are taken as no richer than at 1000 K and 1 bar, and all else is at 0 K. With the Fermi level less than 2.26 eV above the valence-band top its energy is below zero, so it would form until it had pushed the Fermi level back.", "Only the nearest neighbours are listed, so longer bonds may be left out. HSE06 often makes so wide a gap too narrow, by a few tenths of an eV or, in the widest, by over 2 eV, so levels may lie further from one edge or both than is given, and one just inside the true gap may be missed. The edges' error also passes into the formation energies of charged states, and of those with a shallow or localised carrier.", "The remaining notes are on the crystal's structure and ground state.", "Another structure of this formula, one from Alexandria in space group R-3m, lies 6 meV per atom below the crystal."], "on_the_method": {"known_error": "Twenty donors' levels were 0.15 eV from measured ones on average, but the seven deeper than 0.1 eV were 0.4 off and the worst 1.4; formation energies were 0.5 eV off for Schottky and Frenkel pairs, nearly all in halides, and a like calculation of neutral oxygen vacancies was 0.8 eV off."}}, "run_times": {"this_property": ["Our DFT code, r²SCAN single point (8 atoms, 75 k-points): 4 s on 4 vCPUs (AMD EPYC).", "Our DFT code, HSE06 single point with band energies (8 atoms, 75 k-points, bands at 1 k-point): 17 s on 16 vCPUs (AMD EPYC).", "Our DFT code, r²SCAN single point with band energies (8 atoms, 147 k-points, bands at 4 k-points): 5 s on 4 vCPUs (AMD EPYC).", "Our DFT code, r²SCAN DFPT Γ-point phonons, permittivity and Born charges with their ground state (8 atoms, 75 k-points, further k-points of its own for the field's response): 26 s on 4 vCPUs (AMD EPYC).", "pydefect, finite-size charge corrections, 9 runs: 2 to 3 s each on 4 vCPUs (AMD EPYC), summing to 19 s.", "Its runs, timed or not, include those on the perfect crystal, and any on an element, but not those behind its hull of competing phases."]}}